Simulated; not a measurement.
{"formula": "BaMn2As2", "space_group": "I4/mmm", "property": "sound speeds, the Debye temperature, and rough estimates of the thermal conductivity", "method": {"name": "Christoffel's equation for sound, starting from the crystal as relaxed in optB88-vdW", "program": "VASP 6.6.1", "run_in": "optB88-vdW", "by_quantity": ["Debye temperature, longitudinal speed of sound, transverse speed of sound: optB88-vdW, from the elastic constants"], "in_general": "The elastic constants, from strained cells in the ground state's own method, give the speeds and the Debye temperature. Cahill's model gives the conductivity of a glass, and Slack's formula a rough one for the crystal, with no scattering calculated and the anharmonicity guessed from Poisson's ratio. In our test on 51 measured crystals, with r²SCAN's elastic constants, Slack's was typically off by a factor of 2.6, either way. The ground state's own program gives the stresses. Our own scripts fit the elastic constants to them, and apply the published formulas."}, "values": {"longitudinal_sound_speed_of_a_polycrystal_in_km/s": 3.94, "shear_sound_speed_of_a_polycrystal_in_km/s": 2.27, "Debye_mean_of_the_sound_speeds_in_km/s": 2.51, "highest_sound_speed_in_any_direction_in_km/s": 4.19, "lowest_sound_speed_in_any_direction_in_km/s": 2.09, "acoustic_impedance_of_a_polycrystal_in_MRayl": 23.4, "Debye_temperature_from_the_elastic_constants_in_K": 266, "least_lattice_thermal_conductivity_at_300_K_by_Cahill's_model_in_W/(m_K)": 0.57, "lattice_thermal_conductivity_at_300_K_by_Slack's_formula_in_W/(m_K)": 6.8}, "structure": {"cell": {"a": 4.083, "c": 13.294}, "sites": [["Ba", "2a", 0, 0, 0], ["Mn", "4d", 0, 0.5, 0.25], ["As", "4e", 0, 0, 0.3583]], "relaxed_in": "optB88-vdW", "starting_structure": "a calculated one from the Materials Project"}, "notes_on_the_results": {"notes": ["Sound, from the elastic constants by VASP's optB88-vdW: in a polycrystal 3.94 km/s lengthwise and 2.27 in shear, from a bulk modulus of 51.3 GPa, a shear modulus of 30.6 GPa and a density of 5.95 g/cm³. Its acoustic impedance is 23.4 MRayl.", "The three waves' speeds in km/s are 4.19, 2.36 and 2.18 along a; 3.63, 2.18 and 2.18 along c. Over all directions they range from 2.09 to 4.19.", "Debye temperature: 266 K, from a mean speed of 2.51 km/s, which is over the single crystal's directions and weights the slowest waves most.", "Cahill's model gives 0.57 W/(m K) at 300 K for the conductivity that its lattice would have as a glass, which is roughly the least that it could have.", "Slack's formula gives 6.8 W/(m K) at 300 K, for 5 atoms in the primitive cell and a Grüneisen parameter of 1.50, which is only guessed from Poisson's ratio, 0.25. No scattering of phonons was calculated."]}, "run_times": {"this_calculation": ["The learned potential PET-OMat, finite-difference Hessian to precondition DFT's relaxation, 5 runs (5 atoms): 7 to 10 s each on 4 vCPUs (Intel Xeon), summing to 44 s.", "VASP, optB88-vdW relaxation in a fixed cell for the elastic constants, 5 runs (5 atoms, 17×17×17 k-mesh, spin-polarised): from 11 min (2 steps) to 2.3 h (3 steps) on 16 vCPUs, summing to 6.0 h.", "Together these used 95 vCPU-hours."]}}